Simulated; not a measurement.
{"formula": "Th2O(PO4)2", "space_group": "Cmce", "property": "spin–orbit splittings at the band edges", "method": {"name": "r²SCAN with spin–orbit coupling", "program": "dft", "known_error": "In our tests on 11 semiconductors with no atom heavier than tellurium, r²SCAN's split-off energies were typically 5% under the measured ones (in Carrier and Wei, arXiv:cond-mat/0403409), while its gaps are usually too narrow, and its spin splittings have had only one test against measurement (Sakano et al., arXiv:1205.3005)."}, "notes": ["The bands, and so the gap, were made self-consistent with spin–orbit coupling, with no atom moved.", "The crystal has an inversion, which with time reversal keeps every level twofold, so no band's spins are split.", "The remaining notes are on the crystal's structure and ground state.", "The gap in r²SCAN is typically 20 to 30% too narrow, by our tests."], "values": {"r²SCAN_gap_without_the_coupling_eV": 5.76, "r²SCAN_gap_with_the_coupling_eV": 5.66, "valence_top_at": "Γ", "conduction_bottom_at": "Γ", "valence_spin_splitting_meV": 0, "valence_spin_splitting_coefficient_α_eV_Å": 0, "conduction_spin_splitting_meV": 0, "conduction_spin_splitting_coefficient_α_eV_Å": 0}, "structure": {"cell": {"a": 7.219, "b": 9.266, "c": 12.915}, "sites": [["Th", "8f", 0, 0.2072, 0.0725], ["P", "8f", 0, 0.1104, 0.3595], ["O", "4a", 0, 0, 0], ["O", "8f", 0, 0.0519, 0.6236], ["O", "8f", 0, 0.1462, 0.2448], ["O", "16g", 0.167, 0.1822, 0.416]], "relaxed_in": "r²SCAN", "starting_structure": "a calculated one from the Materials Project"}, "ground_state": {"method": "r²SCAN", "program": "dft", "energy_above_hull_meV_per_atom": 9, "magnetic_order": "none"}, "notes_on_the_results": {"notes": ["Without the coupling, neither edge is a threefold level that lies clear of the other bands, so no split-off energy is given."]}, "run_times": {"this_property": ["r²SCAN+SOC single point with band energies (26 atoms, 24 k-points, with a search for the band edges over many further k-points): 24 s on 16 vCPUs (AMD EPYC)."]}}